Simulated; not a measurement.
{"formula": "NaAcOsO6", "space_group": "P312", "property": "refractive index and optical absorption", "method": {"name": "r²SCAN by independent particles, moved to HSE06's gap, without excitons, local fields, phonons or spin–orbit coupling", "program": "dft", "known_error": "In our tests on 54 crystals with direct gaps over 1.2 eV, it missed the refractive index measured below the gap by 3% on average, while Abbe numbers were about a quarter too high, and absorption near the edge was often only half the measured."}, "notes": ["If p, d or f levels of Os form a band edge, spin–orbit coupling mixes them, which can brighten a weak or forbidden transition, though not one that parity forbids, and can shrink the spread between polarisations.", "The onsets share the error of HSE06's gap. In our tests on 13 compounds of Ru, Rh or Os without moments, to which it gave under 2.3 eV, HSE06's gap was always wider than the measured one, by 0.35 eV on average.", "The remaining notes are on the crystal's structure and ground state.", "The gap in r²SCAN is typically 20 to 30% too narrow, by our tests."], "caution": "Some of these results are doubtful; see the notes after them.", "structure": {"cell": {"a": 5.51, "c": 5.111}, "sites": [["Na", "1a", 0, 0, 0], ["Ac", "1d", "1/3", "2/3", 0.5], ["Os", "1e", "2/3", "1/3", 0], ["O", "6l", 0.393, 0.0595, 0.7918]], "relaxed_in": "r²SCAN", "starting_structure": "a calculated one from the Alexandria database"}, "values": {"refractive_index_at_long_wavelengths": 2.44, "electronic_permittivity": 5.97, "refractive_index_at_589_nm": 2.8, "refractive_index_at_589_nm_by_polarisation": {"across c": 2.75, "along c": 2.91}, "birefringence_at_long_wavelengths": 0.073, "birefringence_at_589_nm": 0.166, "abbe_number": null, "onset_of_direct_absorption_at_1_per_μm_eV": 2.42, "onset_above_band_gap_eV": 0.21, "onset_of_direct_absorption_at_10_per_μm_eV": 2.67, "direct_absorption_at_589_nm_per_μm": 0, "efficiency_of_an_ideal_solar_cell_0.5_μm_thick_by_direct_absorption_percent": 13.3}, "ground_state": {"method": "r²SCAN", "program": "dft", "energy_above_hull_meV_per_atom": 22, "magnetic_order": "none"}, "notes_on_the_results": {"notes": ["Every transition is moved up by 0.86 eV, which makes the least direct gap 2.21 eV, as in HSE06. That is also its band gap.", "The transition across r²SCAN's least direct gap, at Γ, is weak: its Kane energy 2|p|²/m is 0.02 eV, as a mean over polarisations (0.00 across c and 0.07 along c). The first transition at that point whose mean Kane energy is 1 eV or more lies 1.37 eV higher.", "Some polarisation reaches 1 per μm at 2.38 eV, and at 2.59 eV all of them do, a spread of 0.21 eV. By axis, it is first reached at 2.59 eV across c and 2.38 eV along c.", "Up to 9 eV, the mean ε₂, smoothed by 0.1 eV, has peaks of 16 at 3.6 eV, 2.3 at 5.2 eV and 5.3 at 8.6 eV.", "The mean index rises by 0.5282 from 656 to 486 nm, for an Abbe number of 3.4, which doesn't count, since the crystal absorbs at or near those wavelengths.", "Sunlight (AM1.5G) offers 10.5 mA/cm² above the band gap of 2.21 eV, of which a film 500 nm thick on a mirror, with no reflection at its front, absorbs 7.6. With only the radiative loss of a perfect absorber with that gap, a film's efficiency would be 13.3%.", "Spin–orbit coupling, which is left out, narrows the least direct gap by 0.10 eV, and may move the onsets by as much."]}, "run_times": {"this_property": ["HSE06 single point with band energies (9 atoms, 150 k-points, bands at 3 k-points): 52 s on 16 vCPUs (Intel Xeon).", "r²SCAN single point with independent-particle optics, 2 runs (9 atoms, 150 k-points): 9 s (1 k-point for the optics, 30 empty bands) and 4.5 min (46 empty bands, k·p interpolation between the k-points) on 4 vCPUs (AMD EPYC).", "Together these used 33 vCPU-minutes."]}}